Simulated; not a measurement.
{"fragment": "NH2", "formula": "H2N", "covered_by": "Al(CH3)*, 6 in the cell, or 6.6 a nm²", "face": "CoAl(110)", "about": "Part of a network of reactions for the thermal atomic layer deposition of CoAl on itself. The slab was cut from the crystal at rev-vdW-DF2's lattice (a = 2.839 Å), and is 6.2 Å thick, with its lowest 50% of atoms held and Al and Co outermost. It's the face that NiAl and RhAl have lowest in rev-vdW-DF2, and its surface energy is 5% above that of CoAl's own lowest, (210), at the middle of the film's range of chemical potentials. In rev-vdW-DF2's tests of this slab with Cl, CO and an adatom, a finer k-mesh than the energies' moved an energy of adsorption by up to 0.02 eV (0.8%), a wider cell (where the site was the same) by 0.006 eV (0.3%), and more held layers by 0.04 eV (1.9%), where the percentages are of those energies' mean size. The clean slab has no moment in rev-vdW-DF2, but r²SCAN+rVV10 has a magnetic state that is 41 meV an atom lower, which isn't used.", "method": "Plane-wave PAW DFT in our DFT code. rev-vdW-DF2 made the structures and vibrations, from starts that learned potentials proposed, and r²SCAN+rVV10, optB88-vdW and RPBE are single points on those structures. optB88-vdW is close kin to rev-vdW-DF2, so their agreement shows little. RPBE has no dispersion, so it binds large fragments too weakly, to the slab and to each other. A star marks what is adsorbed. Energies are electronic, with no zero-point energy unless they say so. PET-MAD ran with D3 dispersion. The slab is Al32Co32, with its lowest 32 atoms held, in a cell of 0.91 nm² by 25 Å, with a dipole correction. Its k-mesh is 2×2 shifted for structures and 3×3 shifted for energies, which are extrapolated from a Gaussian smearing of 0.2 eV. Each energy had a search for lower electronic states. rev-vdW-DF2's also tested for a magnet, and the other methods have spin only where it found one. In a bond or a structure the slab's atoms are marked (s) and the layer's (l), and z is from the slab's highest atom under the layer alone. Atoms count as bonded within 1.22 times the sum of their covalent radii plus 0.1 Å, and hollows of different stacking aren't told apart. Wavenumbers are with the slab held still, so by the reduced mass the stretch of a bond to one of its atoms is too low, by up to about half where that atom is much the lighter. The layer is held still too, so the stretch of a heavy atom's bond to one of its light atoms can be several times too low. The layer's copies are spectators, and whatever the equation names is added to them. Every structure has that same count, which stay whole on the slab but are arranged anew, and its energy is taken against the layer alone, as its own search arranged it, which needn't be the lowest way. What is added can squeeze the spectators into the rest of a small cell, which can cost more than on a wide face at this coverage. Only a metal atom that is added, bare or in a complex, may bond to spectators, and not if one of its ligands is their like. Any other bond to one counts as another species, and so as another step. Whether such a layer would form, or last at a process's temperature, isn't tested here.", "the_layer_alone_in_rev-vdW-DF2": {"copies_by_their_bonds": {"Al to 2 Al and 2 Co": 6}, "contacts_of_bonding_length_between_copies": {"Al–Al": 4}}, "known_errors": ["Against 9 binding energies of H, O and small molecules on Ru, Rh and Ir, derived from measurements, the mean absolute error was 0.33 eV (29% of the mean size) in rev-vdW-DF2, 0.49 (43%) in r²SCAN+rVV10, 0.33 (29%) in optB88-vdW and 0.29 (25%) in RPBE. In rev-vdW-DF2, all of them were too strong. RPBE's error is mostly that of NH₃ and two alkanes, which it binds too weakly or not at all. In rev-vdW-DF2, 7 differences between them of over 0.2 eV (0.61 on average) were 25% off, and 100% had the right sign. So rev-vdW-DF2 missed our pass mark (0.2 eV and 25%, with differences under 50% off and 85% right in sign). Trends between faces are barely tested. No measured case had a halogen, a precursor or a large ligand, or was on Mo or a compound.", "That check is of clean faces. Among spectators only two values were checked, water's binding among O on Ru and CO's barrier to burning among O on Rh (with 0.44 of a layer, against the measured 0.5), and the mean absolute error was 0.18 eV (20% of the mean size) in rev-vdW-DF2, 0.33 (37%) in r²SCAN+rVV10, 0.18 (21%) in optB88-vdW and 0.27 (30%) in RPBE. These are too few for a pass.", "A lower arrangement may exist. A fragment that is no step's reactant has seldom had such a start.", "Of 161 random states and tops on covered faces, a search twice as long from another seed found one lower by over 0.1 eV for 29 (18%), by 1.12 eV at most, and only a higher one for 25. It found one for 1 of the 2 that had none.", "In 14 random cases with no spin in the narrower cells, VASP's r²SCAN+rVV10 gave the saddles' heights over their two ends within 0.008 eV of this program's on average (1.0% of their mean size), and 0.04 eV at worst."], "search": "The learned potential PET-MAD relaxed 64 starts, and then 32 changes to the lowest. Some were set aside, as it bonded to a spectator (30 starts); a spectator broke up (9 starts). Another learned potential relaxed the lowest again. DFT relaxed 2 of the proposed structures.", "reaction": "NH3(g) → NH2* + 0.5 H2(g)", "its_energy_eV": {"covered": {"rev-vdW-DF2": 0.11, "r²SCAN+rVV10": -0.15, "optB88-vdW": 0.09, "RPBE": 0.91, "range": "1.06 eV, 337% of their mean size (0.26 eV without RPBE)", "signs": "differ"}, "clean": {"rev-vdW-DF2": -0.62, "r²SCAN+rVV10": -0.73, "optB88-vdW": -0.66, "RPBE": -0.11}}, "rise_from_the_clean_face_eV": {"rev-vdW-DF2": 0.73, "r²SCAN+rVV10": 0.58, "optB88-vdW": 0.75, "RPBE": 1.02, "range": "0.44 eV, 57% of their mean size (0.17 eV without RPBE)", "signs": "agree"}, "in_rev-vdW-DF2": {"bonded": "N to 1 Al and 1 Co", "bonded_on_the_clean_face": "N to 1 Al and 1 Co", "bonds_to_the_slab_Å": {"N1–Al(s)": [1.96], "N1–Co(s)": [2.03]}, "own_bonds_Å": {"N1–H2": 1.02, "N1–H3": 1.02}, "bader_charge_e": -0.67, "bader_charges_e": {"N1": -1.35, "H2": 0.33, "H3": 0.35}, "work_function_eV": {"the_layer_alone": 4.23, "with_it": 4.07}, "wavenumbers_cm-1": "231 300 444 621 684 688 1498 3340 3431", "to_the_nearest_spectators_Å": ["H2–Al(l) 2.92", "H3–Al(l) 2.98", "N1–Al(l) 3.40"], "structure_Å": "N1 0.00 0.00 1.59; H2 0.20 0.81 2.19; H3 0.18 -0.85 2.14; Al(s) -1.31 -0.06 0.13; Co(s) 1.12 -0.07 -0.09; Al(l) -1.15 3.37 1.81; Al(l) -1.26 -3.43 1.75; Al(l) -3.13 1.30 1.83"}, "run_times": ["a search for a fragment's layers with the learned potential PET-MAD (119 atoms): 3,109 s on 16 vCPUs (AMD EPYC).", "anneals by molecular dynamics, and relaxations with a learned potential, and not DFT (94 atoms): 116 s on one shared H100.", "relaxations with a learned potential, and not DFT, 2 runs (94 to 97 atoms): 1 s each on one shared H100.", "rev-vdW-DF2 relaxation of a slab in our DFT code, 7 runs (94 to 97 atoms): 56 to 221 s each on 16 vCPUs (AMD EPYC, Intel Xeon).", "rev-vdW-DF2 single point on a slab in our DFT code, with a search for lower electronic states, 3 runs (94 to 97 atoms): 27 to 1,189 s each on 16 vCPUs (AMD EPYC, Intel Xeon).", "a search for a fragment's poses with the learned potential PET-MAD (67 atoms): 90 s on 16 vCPUs (AMD EPYC).", "a search for a fragment's poses among spectators with the learned potential PET-MAD (97 atoms): 568 s on 16 vCPUs (AMD EPYC).", "r²SCAN+rVV10 single point on a slab in our DFT code, with a search for lower electronic states, 2 runs (94 to 97 atoms): 108 to 322 s each on 16 vCPUs (AMD EPYC, Intel Xeon).", "optB88-vdW single point on a slab in our DFT code, with a search for lower electronic states, 2 runs (94 to 97 atoms): 36 to 39 s each on 16 vCPUs (AMD EPYC).", "RPBE single point on a slab in our DFT code, with a search for lower electronic states, 2 runs (94 to 97 atoms): 20 to 34 s each on 16 vCPUs (AMD EPYC).", "rev-vdW-DF2 force constants of an adsorbate by finite differences in our DFT code (97 atoms): 196 s on 16 vCPUs (AMD EPYC)."]}